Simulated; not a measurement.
{"formula": "LaPd2Sn3", "space_group": "Pbcm", "property": "electric field gradients and quadrupole couplings", "method": {"name": "r²SCAN", "program": "our DFT code", "known_error": "In our tests on 74 crystals, 83 quadrupole couplings of various elements lay typically 10% from the measured ones, and within 25% four times in five, though small ones can be far off."}, "notes": ["The gradients are for atoms at rest. Vzz is the tensor's principal value of largest size. A coupling is the size of eQVzz/h, for the isotope's tabulated quadrupole moment Q (Stone, IAEA, INDC(NDS)-0833, 2021). A site's number counts its element's sites in the structure's order.", "Spin–orbit coupling is left out, which can move the gradients at and beside Sn. In our tests it moved some heavy elements' by next to nothing, and Bi's in Bi₂Se₃ by over half."], "caution": "Some of these results are doubtful; see the notes after them.", "values": {"sites": {"La": {"Vzz_1e21_V_per_m2": 5.02, "asymmetry": 0.44, "Vzz_axis": "towards a neighbouring Sn", "isotope": "139La", "quadrupole_coupling_size_MHz": 25.0, "highest_NQR_line_MHz": 5.26}, "Pd1": {"Vzz_1e21_V_per_m2": -2.52, "asymmetry": 0.56, "isotope": "105Pd", "quadrupole_coupling_size_MHz": 40.2, "highest_NQR_line_MHz": 11.5}, "Pd2": {"Vzz_1e21_V_per_m2": -2.43, "asymmetry": 0.21, "isotope": "105Pd", "quadrupole_coupling_size_MHz": 38.8, "highest_NQR_line_MHz": 11.5}, "Sn1": {"Vzz_1e21_V_per_m2": -16.0, "asymmetry": 0.19}, "Sn2": {"Vzz_1e21_V_per_m2": -6.11, "asymmetry": 0.02}, "Sn3": {"Vzz_1e21_V_per_m2": -13.9, "asymmetry": 0.32}}}, "structure": {"cell": {"a": 13.91, "b": 6.324, "c": 6.258}, "sites": [["La", "4d", 0.2005, 0.012, 0.25], ["Pd", "4c", 0.4092, 0.25, 0], ["Pd", "4d", 0.1141, 0.5107, 0.25], ["Sn", "4c", 0.0026, 0.25, 0], ["Sn", "4d", 0.3048, 0.5122, 0.25], ["Sn", "4d", 0.4388, 0.8937, 0.25]], "relaxed_in": "r²SCAN", "starting_structure": "a guess, made by putting other elements into another crystal's structure, and relaxing or resizing it with learned potentials"}, "ground_state": {"method": "r²SCAN", "program": "our DFT code", "energy_above_hull_meV_per_atom": 7, "magnetic_order": "none"}, "notes_on_the_results": {"notes": ["The gradient at Pd1 and Pd2 is what is left of large parts that cancel. In our repeats of gradients over 0.3 × 10²¹ V/m² that passed our other checks, our DFT code's and VASP's sizes differed by over a quarter at 3 of 36 sites of Pd and 12 of 55 of Pt.", "At Pd1, Pd2, Sn1, Sn2 and Sn3, a coarser mesh of k-points may change the gradient by up to a quarter, or by 0.04 × 10²¹ V/m² where it is small."]}, "run_times": {"this_property": ["Our DFT code, r²SCAN single point with electric field gradients, 2 runs (24 atoms): 34 s (168 k-points) and 1.7 min (360 k-points) on 16 vCPUs (Intel Xeon)."]}}